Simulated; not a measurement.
{"material": "amorphous Hf₆₈Si₃₂ oxide", "family": "amorphous high-κ oxides", "design": {"base": "Hf", "second": "Si", "second_percent": 32, "third": null, "third_percent": 0, "fourth": null, "fourth_percent": 0, "nitrogen": 0}, "nominal_atomic_percent": {"Hf": 22.67, "O": 66.67, "Si": 10.67}, "method": "The learned potential PET-MAD-S 1.6 cooled 6 melts of about 102 atoms (starting temperature 4300 to 4400 K) at 94 to 98 K/ps, with its pressure corrected to DFT's, to 45% of their starting temperature, and then to 300 K in a few ps. r²SCAN+rVV10 then relaxed each glass's atoms and volume at 0 K. Springs kept the hot anions from pairing. So fast a quench leaves more disorder than a real glass has, and the composition may really crystallise or unmix. VASP then calculated the cells in r²SCAN+rVV10 at one k-point, without spin. A cell counts as relaxed if no force is over 0.15 eV/Å. A learned potential proposes how the ions follow a strain or a field, and directions in which it slides are pinned. That can leave one cell's modulus a fifth too high. The moduli are Voigt's averages, an upper bound. Neighbours are counted within 1.32 times the cation's usual distance to its three nearest anions, and their means are over the cations. The mean bond length averages each kind of bond's median. The formation energy is from the elements' crystals and molecules, whose runs had their own cutoff and k-meshes, with no correction. The electrons' responses are plain r²SCAN's. The spectrum is of independent electrons on a finer mesh, with the empty bands raised by HSE06's shift. Tauc's line is fitted where α is 30,000 to 200,000 per cm, and no gap is given where it ends well below the cells' lowest transitions. The index is at 633 nm, from ε∞ in a finite field, with that spectrum's dispersion.", "check_against_measurements": {"summary": "Against measurements on dense films and bulk glasses of oxides and oxynitrides, this method's mean error, and its root-mean-square error in a change, were: density 1% low and 5% (45 cases); Young's modulus 18% low and 21% (29 cases); index 1% high and 3% (34 cases); dielectric constant κ 3% low and 37% (76 cases); Tauc gap 13% low and 23% (31 cases, and 1 with no value). Over amorphous materials of all sorts, they were 1% high and 2% for 50 bond lengths, and 1% high and 13% for 53 coordination numbers. No formation energy or thermal conductivity was compared.", "properties": {"density": {"bar": "met", "least_change_taken_as_resolved": "12%"}, "Young's modulus": {"bar": "missed, with an error in a change of 21% (23% among films), against a bar of 11% and 64% for predicting no change", "least_change_taken_as_resolved": "26%"}, "refractive index": {"bar": "missed, with an error in a change of 4.1% among films, against a bar of 3.5% and 19% for predicting no change", "least_change_taken_as_resolved": "7%"}, "dielectric constant κ": {"bar": "missed, with an error in a change of 37% (45% among films), against a bar of 15% and 90% for predicting no change", "least_change_taken_as_resolved": "57%"}, "Tauc gap": {"bar": "missed, with an error in a change of 23%, against a bar of 9% and 39% for predicting no change", "least_change_taken_as_resolved": "26%"}, "mean bond length": {"bar": "missed, with an error in a change of 2.7% among films, against a bar of 2% and 22% for predicting no change", "least_change_taken_as_resolved": "4%"}, "mean coordination number": {"bar": "missed, with an error in a change of 13% (15% among films), against a bar of 10% and 69% for predicting no change", "least_change_taken_as_resolved": "17%"}}}, "density_g_per_cm3": {"mean": 7.029, "standard_error": 0.129, "cells": 6}, "youngs_modulus_gpa": {"mean": 118.609, "standard_error": 4.029, "cells": 5}, "refractive_index": {"mean": 1.91, "standard_error": 0.011, "cells": 4}, "static_dielectric_constant": {"mean": 13.115, "standard_error": 0.499, "cells": 4}, "tauc_gap_ev": {"mean": 5.667, "standard_error": 0.055, "cells": 4}, "mean_coordination": {"mean": 5.502, "standard_error": 0.076, "cells": 6}, "mean_bond_length_angstrom": {"mean": 1.988, "standard_error": 0.007, "cells": 6}, "formation_energy_ev_per_atom": {"mean": -3.448, "standard_error": 0.008, "cells": 6}, "reuss_lower_bound_on_youngs_modulus_gpa": 107.181, "neighbours": {"Hf": {"O": {"number": 6.181, "median_distance_angstrom": 2.1}}, "O": {"Hf": {"number": 2.101, "median_distance_angstrom": 2.1}, "Si": {"number": 0.65, "median_distance_angstrom": 1.629}}, "Si": {"O": {"number": 4.062, "median_distance_angstrom": 1.629}}}, "spectrum": {"note": "Near and below the gap it includes the defect states that so fast a quench leaves.", "photon_energy_ev": [4.7, 5.2, 5.7, 6.2, 6.7, 7.2, 7.7, 8.2, 8.7], "epsilon_2": [0.0, 0.0, 0.029, 0.296, 1.029, 2.094, 3.142, 3.697, 3.886]}, "notes_on_the_results": {"remarks": ["Cell 6 gave no elastic constants. They came out unstable, which this method's noise can cause.", "HSE06's highest filled and lowest empty levels at Γ, which may be a defect's, lie 5.29, 5.75, 5.26, 5.67 eV apart in the cells. It puts the six levels on each side of the gap 1.14 eV further apart, on average, than r²SCAN does.", "Tauc's line is fitted to the cells' mean r²SCAN spectrum of independent electrons, raised by that much, where α is 30,000 to 200,000 cm⁻¹. α first reaches 10,000 cm⁻¹ at 5.90 eV and 100,000 cm⁻¹ at 6.55 eV.", "The cells' own indices are 1.901, 1.922, 1.884, 1.931, and those cells' mean density is 7.148 g/cm³."]}, "run_times": ["melt and quench on the learned potential PET-MAD-S 1.6 (with VASP's single points, to correct its pressure), 6 runs (99 to 102 atoms): 3,000 to 7,481 s each on 4 vCPUs (AMD EPYC, Intel Xeon).", "r²SCAN+rVV10 relaxation in VASP, 6 runs (99 to 102 atoms): 316 to 905 s each on 16 vCPUs (AMD EPYC, Intel Xeon).", "r²SCAN response to a field in VASP, 4 runs (99 to 102 atoms): 1,341 to 2,373 s each on 16 vCPUs (AMD EPYC).", "r²SCAN+rVV10 force constants in VASP, 4 runs (99 to 102 atoms): 495 to 919 s each on 16 vCPUs (AMD EPYC, Intel Xeon).", "r²SCAN+rVV10 elastic constants in VASP, 5 runs (99 to 102 atoms): 850 to 1,278 s each on 16 vCPUs (AMD EPYC, Intel Xeon).", "HSE06 levels in VASP, 4 runs (99 to 102 atoms): 126 to 265 s each on 16 vCPUs (AMD EPYC, Intel Xeon).", "r²SCAN optical spectrum in VASP, 4 runs (99 to 102 atoms): 425 to 614 s each on 16 vCPUs (AMD EPYC, Intel Xeon).", "r²SCAN+rVV10 elastic constants in VASP, with no result: 1,111 s on 16 vCPUs (Intel Xeon)."]}